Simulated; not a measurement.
{"formula": "NiZn", "space_group": "C2/m", "property": "orbital make-up of the electronic states", "method": {"name": "r²SCAN, with Löwdin's projections of the states", "program": "our DFT code", "known_error": "In our tests on 61 crystals, our DFT code and VASP agreed within 0.05 eV on a centre and 1 point on a share nine times in ten, but another choice of orbitals often changes a share by 10 to 60% of itself, and typically moves a centre by 0.1 eV, or by 0.3 for an early metal's d and 0.7 for a metal's p."}, "notes": ["Our DFT code projects the states on free atoms' orbitals, made orthogonal by Löwdin's method, and our own script averages over energy, so counts and shares are approximate.", "A shell's centre is the mean energy of the middle 80% of its filled states, over all its element's atoms, and its marks are the means around their 10% and 90% points. Its count includes its share of the bonds, so a formally empty shell has one too.", "In our tests against measurement (in arXiv:1505.05245 and arXiv:2007.11150), r²SCAN put the d states of Zn and Cd 1.6 to 3.2 eV too high.", "Energies are from the Fermi level, and states are counted down to −12 eV, or −17 for Zn 3d. A shell may have gaps between its marks, so its centre is a mean and needn't be a level. Weight in a distant band can pull a mark far out, and the centre too.", "Densities of states are of both spins, and are converged to about 5%, except beside narrow peaks and in dips. Those at the Fermi level are averaged over about 0.1 eV, so beside a steep edge they take in its tail.", "The rest of the states lies in shells that aren't named, such as most elements' outer s, or in no orbital, as between the atoms. Most metals' empty p shells aren't projected on, so their neighbours' counts and shares take in part of that weight."], "caution": "The crystal's structure or ground state is in some doubt; see the notes after the results.", "structure": {"cell": {"a": 9.041, "b": 2.621, "c": 4.241, "beta": 111.72}, "sites": [["Ni", "4i", 0.1285, 0, 0.3119], ["Zn", "4i", 0.3807, 0, 0.1936]], "relaxed_in": "r²SCAN", "starting_structure": "a calculated one from the Alexandria database"}, "values": {"filled_shells": {"Ni 3d": {"electrons_per_atom": 9.0, "centre_eV": -1.68, "lower_mark_eV": -3.2, "upper_mark_eV": -0.6}, "Zn 3d": {"electrons_per_atom": 10.0, "centre_eV": -7.48, "lower_mark_eV": -8.0, "upper_mark_eV": -6.9}}, "states_at_the_fermi_level_per_eV_per_atom": 0.47, "mean_states_per_eV_per_atom_in_ranges_from_the_fermi_level": {"−1.5 to 0 eV": 1.56, "−0.3 to 0 eV": 0.65, "0 to 0.3 eV": 0.38, "0 to 1.5 eV": 0.34}, "shares_at_the_fermi_level_percent": {"Ni 3d": 69, "Zn 3d": 1, "the rest": 30}, "states_at_the_fermi_level_per_eV_per_atom_of_its_element": {"Ni 3d": 0.65, "Zn 3d": 0.01}}, "ground_state": {"method": "r²SCAN", "program": "our DFT code", "energy_above_hull_meV_per_atom": 68, "magnetic_order": "none"}, "notes_on_the_results": {"notes": ["Within 1.5 eV of the Fermi level the density of states, per eV and atom and averaged over about 0.1 eV, is highest (2.50) at −1.35 eV. It stays above half of that from −2.63 to −0.78 eV, which reaches beyond those 1.5 eV. Within 1.5 eV of the Fermi level it is lowest (0.28) at the upper end of that range.", "The remaining notes are on the crystal's structure and ground state.", "The crystal lies 68 meV per atom above another structure of this formula, a measured one (COD 1538139) in space group P4/mmm."]}, "run_times": {"this_property": ["Our DFT code, r²SCAN single point with density of states (4 atoms, 1,764 k-points, 11,492-point k-mesh for the density of states): 43 s on 16 vCPUs (Intel Xeon)."]}}